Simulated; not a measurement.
{"formula": "Ga4Sb3As", "space_group": "P-43m", "property": "point defect", "of": {"defect": "As on Ga's site"}, "method": {"name": "HSE06 supercell at one k-point, with the atoms held where r²SCAN+rVV10 left them after a search in PBEsol, and corrected for its size", "program": "VASP 6.6.1, with our DFT code for the band gap and the permittivities, and pydefect 0.10.1 for the correction", "known_error": "This sort of defect wasn't checked systematically, but donors' levels deeper than 0.1 eV were 0.3 eV from measured ones on average, and anion vacancies' 0.5 eV."}, "notes": ["Charges from +2 to 0 were calculated, in a supercell of 48 atoms whose images lie 10.4 Å apart. There, at one mean-value k-point, away from Γ, VASP relaxed nine defect structures with PBEsol, and then, with r²SCAN+rVV10, the best at each charge that the defect held. A relaxation stops, often at its first step in the second functional, once it is predicted to gain under 4 meV more in the first or 8 meV in the second, and that gain is counted. One that runs out of steps may have up to 50 meV left. The size correction (after Kumagai and Oba) uses a static permittivity of 14.5, from our DFT code's perturbation theory with r²SCAN. That functional gives this crystal a direct gap of only 0.37 eV, so the permittivity is a rough one, from a coarse k-mesh that avoids the points of high symmetry.", "Only the nearest neighbours are listed, so longer bonds may be left out.", "The remaining notes are on the crystal's structure and ground state.", "With spin–orbit coupling a gap in r²SCAN+rVV10 is usually too narrow, so it needn't be nearer the real one than the gap without."], "caution": "Some of these results are doubtful; see the notes after them.", "values": {"host_band_gap_eV": 0.47, "stable_charges": [2, 1, 0], "further_charges_may_be_stable": true, "transition_levels": [{"charges": "+2/+1", "above_valence_band_eV": 0.1, "below_conduction_band_eV": 0.37}, {"charges": "+1/0", "above_valence_band_eV": 0.42, "below_conduction_band_eV": 0.05}]}, "structure": {"cell": {"a": 5.993}, "sites": [["Ga", "4e", 0.241, 0.241, 0.241], ["Sb", "3c", 0, 0.5, 0.5], ["As", "1a", 0, 0, 0]], "relaxed_in": "r²SCAN+rVV10", "starting_structure": "an ordered model of a disordered alloy, made by putting other elements into a structure from the Materials Project or the Crystallography Open Database and relaxing it with the learned potential PET-OMat"}, "ground_state": {"method": "r²SCAN+rVV10", "program": "our DFT code", "energy_above_hull_meV_per_atom": 24, "magnetic_order": "none"}, "notes_on_the_results": {"notes": ["VASP then ran HSE06 on three of the defect's structures and on the perfect cell, with the atoms held. Those are the states that were stable in r²SCAN or might become so, and the hybrid hasn't tested any other charge. The valence-band top is the perfect cell's highest level, moved by r²SCAN's step from its k-point to the true top, and the gap of 0.5 eV is HSE06's by our DFT code. Spin–orbit coupling is left out, and may narrow that gap by up to a few tenths of an eV.", "As the Fermi level rises through the gap, the defect's charge goes from +2 to +1, then 0. (+2/+1) lies 0.10 eV above the valence-band top and 0.37 eV below the conduction-band bottom. (+1/0) lies 0.42 eV above the valence-band top and 0.05 eV below the conduction-band bottom. No negative state was found to be stable in the gap.", "Counting from the valence-band top, the study from r²SCAN+rVV10's energies, in the same gap, has (+1/0) at 0.29 eV.", "At a charge of +2, it has 1 As at 2.55 Å and 3 Sb at 2.67 Å, where Ga had 1 As at 2.50 Å and 3 Sb at 2.63 Å. At a charge of +1, with one unpaired electron and 30% of the atoms' spin on one As, it has 1 As at 2.66 Å and 3 Sb at 2.69 Å, where Ga had 1 As at 2.50 Å and 3 Sb at 2.63 Å. At a charge of 0, it has 3 Sb at 2.70 Å and 1 As at 2.74 Å, where Ga had 1 As at 2.50 Å and 3 Sb at 2.63 Å.", "No run was made at a negative charge, since the search stops where PBEsol shows no level of the defect's own for more electrons, so such a state isn't ruled out. That near the valence-band top, and at so high a charge, (+2/+1) may not lie in the gap at all, given the error of the correction for the cell's size.", "The remaining notes are on the crystal's structure and ground state.", "In r²SCAN+rVV10, a gap as narrow as this crystal's is often half the real one, or less."]}, "run_times": {"this_property": ["Our DFT code, r²SCAN single point, 2 runs (8 atoms): 6 s (54 k-points) and 9 s (256 k-points) on 4 vCPUs (AMD EPYC).", "Our DFT code, r²SCAN single point with band energies, 4 runs (8 atoms): from 7 s (108 k-points, bands at 3 k-points) to 15 s (108 k-points, bands at 51 k-points) on 4 vCPUs (AMD EPYC), summing to 39 s.", "Our DFT code, HSE06 single point with band energies, 2 runs (8 atoms, 5×5×5 k-mesh): 58 s (bands at 3 k-points) and 59 s (bands at 1 k-point) on 16 vCPUs (AMD EPYC).", "Our DFT code, r²SCAN DFPT permittivity and Born charges with their ground state (8 atoms, 54 k-points): 1.9 min on 4 vCPUs (AMD EPYC).", "Our DFT code, r²SCAN DFPT Γ-point phonons with their ground state (8 atoms, 54 k-points): 10 min on 4 vCPUs (AMD EPYC).", "pydefect, finite-size charge corrections, 8 runs: 2 s each on 4 vCPUs, summing to 16 s.", "Its runs, timed or not, include those on the perfect crystal, and the semilocal search for the defect's structures."]}}